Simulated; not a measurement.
{"formula": "KCr5S8", "space_group": "C2/m", "property": "surface energy and band edges", "of": {"face": "(2 0 -1)", "termination": "half a plane of K, with CrS at 1.11 Å beneath it as cut"}, "method": {"name": "r²SCAN on a slab, with HSE06 for the band edges that are marked so", "program": "dft", "known_error": "Magnets with a gap are untested, and on ten faces of other crystals ionisation energies were on average 0.8 eV too low in r²SCAN and 0.4 eV off in HSE06, and up to 1.7 and 1.1 too low."}, "notes": ["The slab was started in the crystal's magnetic order, and no other was tried at the face.", "The band edges are the crystal's own, and leave out the face's states in the gap.", "The moments are sizes, for each element's outermost atoms, however deep those lie. Each is within a sphere whose radius is about 0.4 of its atom's shortest bond, so a change in that bond at the face changes the value by that alone.", "The cut leaves half of one plane on each side, and a face that ends in a whole plane can have very different values.", "The cut breaks 13.4 K–S (3.33 to 3.58 Å) and 5.4 Cr–S (2.43 Å) bonds per nm², for the two new faces together.", "The slab's atoms weren't shaken in DFT, so any distortion that orders the orbitals at the face may have been missed. In our tests with a U on six faces whose ions have a choice of orbitals, shaking lowered two surface energies, by 12 and 23%.", "The slab is bare and stoichiometric. A learned potential (PET-OMat) chose its cut and starting positions, from which r²SCAN relaxed it, with its middle held. A reconstruction may have been missed.", "The remaining notes are on the crystal's structure and ground state.", "r²SCAN can choose the wrong magnetic order, or give one to a crystal that really has none."], "caution": "The crystal's structure or ground state is in some doubt; see the notes after the results.", "structure": {"cell": {"a": 17.772, "b": 3.489, "c": 8.675, "beta": 105.01}, "sites": [["K", "2a", 0, 0, 0], ["Cr", "2d", 0, 0.5, 0.5], ["Cr", "4i", 0.1571, 0, 0.4785], ["Cr", "4i", 0.2051, 0, 0.8327], ["S", "4i", 0.0746, 0, 0.6541], ["S", "4i", 0.2616, 0, 0.345], ["S", "4i", 0.3293, 0, 0.0141], ["S", "4i", 0.4145, 0, 0.675]], "relaxed_in": "r²SCAN", "starting_structure": "a measured one from the Crystallography Open Database", "slab": {"atoms": 112, "thickness_A": 27.9, "surface_cell": {"a": 6.98, "b": 10.83, "gamma": 99.3}}}, "values": {"surface_energy_J_per_m2": 0.38, "ionisation_energy_eV": 4.42, "electron_affinity_eV": 3.35, "ionisation_energy_hse06_eV": 4.88, "electron_affinity_hse06_eV": 2.99, "gap_at_face_eV": 0.83, "empty_surface_states_below_conduction_bottom_eV": 0.24, "tensile_surface_stress_averaged_over_directions_N_per_m": 0.4, "outer_atoms_move_out_from_slab_middle_A": {"K": -0.51}, "moment_within_spheres_of_topmost_atoms_μB": {"Cr": 2.57}, "their_moment_within_spheres_in_the_crystal_μB": {"Cr": 2.64}}, "ground_state": {"method": "r²SCAN", "program": "dft", "energy_above_hull_meV_per_atom": 0, "magnetic_order": "antiferromagnetic"}, "notes_on_the_results": {"notes": ["The remaining notes are on the crystal's structure and ground state.", "Against the structure on which the magnetic orders were first compared, the lowest one's relaxation strains the crystal by up to 1.4% and shifts atoms by up to 0.09 Å.", "Without a U, the gap in r²SCAN of a compound with moments on an open d shell can be several times too narrow."]}, "run_times": {"this_property": ["The learned potential PET-OMat, first guess at the structure, which DFT may not use (28 atoms): 9 s on 4 vCPUs (AMD EPYC).", "The learned potential PET-OMat, screening and relaxations of candidate slabs, 6 runs: from 7 s (at most 96 atoms) to 7.3 min (at most 200 atoms, 10 faces) on 16 vCPUs, summing to 18 min.", "r²SCAN relaxation in a fixed cell, 5 runs (spin-polarised, cell with vacuum): from 57 s (56 atoms, 6 k-points, 4 steps) to 5.8 min (112 atoms, 12 k-points, 4 steps) on 16 vCPUs (AMD EPYC), summing to 17 min.", "r²SCAN relaxation in a fixed cell, 3 runs (252 atoms, 4 k-points, spin-polarised, cell with vacuum): from 4.2 min to 11 min (both of those: 6 steps) on 32 vCPUs, summing to 20 min.", "r²SCAN single point, 13 runs (spin-polarised): from 23 s (28 atoms, 80 k-points) to 6.8 min (252 atoms, 4 k-points, cell with vacuum) on 16 vCPUs (AMD EPYC), summing to 31 min.", "r²SCAN single point, 2 runs (252 atoms, 4 k-points, spin-polarised, cell with vacuum): 6.7 to 7.1 min each on 32 vCPUs (Intel Xeon).", "r²SCAN single point with band energies, 3 runs (spin-polarised): from 10 s (28 atoms, 24 k-points, bands at 1 k-point) to 21 min (252 atoms, 4 k-points, bands at 14 k-points, cell with vacuum) on 16 vCPUs (AMD EPYC), summing to 29 min.", "r²SCAN single point with band energies, 2 runs (252 atoms, 4 k-points, bands at 10 k-points, spin-polarised, cell with vacuum): 16 to 18 min each on 32 vCPUs (Intel Xeon).", "HSE06 single point with band energies (28 atoms, 24 k-points, bands at 3 k-points, spin-polarised): 55 s on 32 vCPUs (AMD EPYC).", "HSE06 single point, 4 runs (spin-polarised, cell with vacuum): from 6.1 min (56 atoms, 6 k-points) to 14 min (168 atoms, 1 k-point) on 16 vCPUs (AMD EPYC), summing to 45 min.", "Together these used 74 vCPU-hours.", "These runs were for 4 cuts of its faces together."]}}